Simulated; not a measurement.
{"formula": "CaNi12B6", "space_group": "R-3m", "property": "orbital make-up of the electronic states", "method": {"name": "r²SCAN, with Löwdin's projections of the states", "program": "our DFT code", "known_error": "In our tests on 61 crystals, our DFT code and VASP agreed within 0.05 eV on a centre and 1 point on a share nine times in ten, but another choice of orbitals often changes a share by 10 to 60% of itself, and typically moves a centre by 0.1 eV, or by 0.3 for an early metal's d and 0.7 for a metal's p."}, "notes": ["Our DFT code projects the states on free atoms' orbitals, made orthogonal by Löwdin's method, and our own script averages over energy, so counts and shares are approximate.", "A shell's centre is the mean energy of the middle 80% of its filled states, over all its element's atoms, and its marks are the means around their 10% and 90% points. Its count includes its share of the bonds, so a formally empty shell has one too.", "Energies are from the Fermi level, and states are counted down to −12 eV, or −17 for B 2p. A shell may have gaps between its marks, so its centre is a mean and needn't be a level. Weight in a distant band can pull a mark far out, and the centre too.", "Densities of states are of both spins, and are converged to about 5%, except beside narrow peaks and in dips. Those at the Fermi level are averaged over about 0.1 eV, so beside a steep edge they take in its tail.", "The rest of the states lies in shells that aren't named, such as most elements' outer s, or in no orbital, as between the atoms. Most metals' empty p shells aren't projected on, so their neighbours' counts and shares take in part of that weight.", "The empty d shell of Ca is projected on for the shares, and not for the counts.", "The d shell of Ca is wide enough to take in part of the neighbours' states, so its weight at the Fermi level can be too high."], "values": {"filled_shells": {"Ni 3d": {"electrons_per_atom": 8.8, "centre_eV": -2.44, "lower_mark_eV": -4.7, "upper_mark_eV": -0.8}, "B 2p": {"electrons_per_atom": 2.8, "centre_eV": -4.61, "lower_mark_eV": -7.1, "upper_mark_eV": -2.0}}, "states_at_the_fermi_level_per_eV_per_atom": 0.45, "mean_states_per_eV_per_atom_in_ranges_from_the_fermi_level": {"−1.5 to 0 eV": 1.02, "−0.3 to 0 eV": 0.51, "0 to 0.3 eV": 0.46, "0 to 1.5 eV": 0.38}, "shares_at_the_fermi_level_percent": {"Ni 3d": 71, "B 2p": 17, "Ca 3d": 2, "the rest": 10}, "states_at_the_fermi_level_per_eV_per_atom_of_its_element": {"Ca 3d": 0.13, "Ni 3d": 0.51, "B 2p": 0.25}}, "structure": {"cell": {"a": 9.448, "c": 7.328}, "sites": [["Ca", "3a", 0, 0, 0], ["Ni", "18g", 0.3689, 0, 0.5], ["Ni", "18h", 0.0897, 0.9103, 0.367], ["B", "18h", 0.1433, 0.8567, 0.6217]], "relaxed_in": "r²SCAN", "starting_structure": "a measured one from the Crystallography Open Database"}, "ground_state": {"method": "r²SCAN", "program": "our DFT code", "energy_above_hull_meV_per_atom": 0, "magnetic_order": "none"}, "notes_on_the_results": {"notes": ["Within 1.5 eV of the Fermi level the density of states, per eV and atom and averaged over about 0.1 eV, is highest (2.16) at the lower end of that range. Within 1.5 eV of the Fermi level it is lowest (0.25) at +1.35 eV."]}, "run_times": {"this_property": ["Our DFT code, r²SCAN single point with density of states, 2 runs (19 atoms, 7×7×7 k-mesh, 12×12×12 k-mesh for the density of states): 30 to 45 s each on 16 vCPUs.", "Of these, the runs added for the analysis of the shells (methods run: r²SCAN) used 12 vCPU-minutes.", "Of these, the runs added for the analysis of the Fermi level (methods run: r²SCAN) used 8.0 vCPU-minutes.", "A calculation may also rest on runs that weren't added for it."]}}